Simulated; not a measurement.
{"formula": "Yb4Si2O7S3", "space_group": "I4_1/amd", "property": "relaxed structure and formation energy", "method": {"name": "r²SCAN", "program": "our DFT code", "known_error": "On oxides and halides in our tests, it missed measured formation enthalpies by 0.07 eV per atom and volumes by 1% on average. Its competing phases and elements may have used any of our builds. Put on one zero, their energies agreed within 0.13 meV per atom in nine of ten, but about one magnetic run in fifty ended in another state."}, "notes": ["DFT took every step of the relaxation. No distortion of lower symmetry was looked for, except any that an order of spins or orbitals brings, so the crystal may be unstable against one.", "The values with spin–orbit coupling rest on a further run, with no atom moved and the spins started along c. All the others leave it out. In our tests on six compounds, our DFT code and VASP differed by 0.01 eV per atom on average in the coupling's effect on the formation energy.", "The hull is built from a list of measured and predicted phases of these elements, in the same method. Most of those were relaxed by a learned potential and then loosely by DFT, which in a few left the potential's cell as it was.", "A label such as Yb1 counts that element's sites, in the structure's order.", "Our list of phases has no other structure of this formula, so none was compared.", "r²SCAN binds trivalent Yb too weakly, by about 0.6 eV for each Yb atom beyond its usual error, and divalent YbCl₂ by 0.4, in our tests against measurement. It also puts Yb's filled 4f levels too high, which narrows the gap of a compound of divalent Yb or closes it.", "r²SCAN can give a metal moments that are too large, or that the real one lacks, and can choose the wrong order."], "caution": "Some of these results are doubtful; see the notes after them.", "values": {"formation_energy_eV_per_atom": -2.881, "energy_above_hull_meV_per_atom": 60, "cohesive_energy_eV_per_atom": 5.77, "band_gap_eV": 0.0, "states_at_fermi_level_per_eV_per_atom": 0.9, "unenhanced_sommerfeld_coefficient_mJ_per_K2_per_mol_of_atoms": 2.13, "density_g_per_cm3": 6.94, "volume_Å3_per_atom": 14.31, "magnetic_order": "ferromagnetic", "kind_of_order_is_decided_in_this_method": false, "net_moment_μB_per_formula_unit": 4.0, "formation_energy_with_spin_orbit_eV_per_atom": -2.896, "band_gap_with_spin_orbit_eV": 0.0, "states_at_fermi_level_with_spin_orbit_per_eV_per_atom": 1.3, "dimensions_of_bonding": 3, "is_polar": false, "nearest_neighbours_Å": {"Si–O": 1.62, "Yb–O": 2.26, "Yb–S": 2.76}, "neighbours": {"Yb1": "6 O (2 at 2.33, 2 at 2.39 and 2 at 2.56 Å) and 3 S (2 at 2.81 and 1 at 2.90 Å)", "Yb2": "3 O (1 at 2.26 and 2 at 2.39 Å) and 5 S (2 at 2.76, 1 at 2.83 and 2 at 3.33 Å) [1 more O at 3.16 Å]", "Si": "4 O (3 at 1.62 and 1 at 1.63 Å) [SiO₄ tetrahedron, angles 104 to 120°]", "O1": "2 Si at 1.63 Å (126° apart)", "O2 and O3": "1 Si at 1.62 Å and 3 Yb at 2.26 to 2.56 Å", "S1": "4 Yb at 2.90 Å", "S2": "4 Yb at 2.83 Å", "S3": "6 Yb (2 at 2.76, 2 at 2.81 and 2 at 3.33 Å)"}, "shortest_distances_of_other_pairs_Å": {"Si–Si": 2.91, "Yb–Si": 3.12, "Yb–Yb": 3.68}, "lowest_mixture_of_other_formulas": [{"formula": "Yb5Si3O12S", "space_group": "P6_3/m", "share_of_atoms": 0.656, "formation_energy_eV_per_atom": -3.305, "structure_is_from": "the Materials Project"}, {"formula": "Yb8S11", "space_group": "Cmcm", "share_of_atoms": 0.223, "formation_energy_eV_per_atom": -2.197, "structure_is_by_analogy": true}, {"formula": "SiO2", "space_group": "P3_221", "share_of_atoms": 0.094, "formation_energy_eV_per_atom": -3.021, "structure_is_from": "the Materials Project"}, {"formula": "S", "share_of_atoms": 0.027}], "energy_above_that_mixture_meV_per_atom": 60}, "measured": ["Measured at an unlisted temperature: a = 11.543 Å and c = 13.322 Å (Zeitschrift für Kristallographie 211, 816, 1996; COD 8104158). The relaxed volume is 3.2% larger. In the measured cell, the relaxed fractional coordinates put every atom within 0.06 Å of its measured place.", "Measured: volume 13.87 Å³/atom (diffraction)."], "structure": {"origin_choice": 2, "cell": {"a": 11.652, "c": 13.495}, "sites": [["Yb", "16g", 0.1762, 0.4262, 0.875], ["Yb", "16h", 0, 0.0112, 0.3389], ["Si", "16h", 0, 0.125, 0.0964], ["O", "8e", 0, 0.25, 0.151], ["O", "16h", 0, 0.0163, 0.1717], ["O", "32i", 0.1208, 0.1134, 0.0375], ["S", "4a", 0, 0.75, 0.125], ["S", "4b", 0, 0.25, 0.375], ["S", "16f", 0.3549, 0, 0]], "relaxed_in": "r²SCAN", "before_relaxation": {"source": "a measured one from the Crystallography Open Database", "space_group": "I4_1/amd", "origin_choice": 2, "cell": {"a": 11.543, "c": 13.322}, "sites": [["Yb", "16g", 0.1734, 0.4234, 0.875], ["Yb", "16h", 0, 0.0107, 0.3396], ["Si", "16h", 0, 0.1247, 0.0957], ["O", "8e", 0, 0.25, 0.1486], ["O", "16h", 0, 0.0176, 0.1725], ["O", "32i", 0.121, 0.1095, 0.0403], ["S", "4a", 0, 0.75, 0.125], ["S", "4b", 0, 0.25, 0.375], ["S", "16f", 0.3535, 0, 0]]}}, "notes_on_the_results": {"notes": ["The states at the Fermi level are averaged over about 0.1 eV. Its bands overlap so little that this average may be what gives it most of them, so they and the Sommerfeld coefficient are only rough.", "Through its 6 O and 3 S, Yb1 shares faces with 6 Yb, edges with 2 Yb and 2 Si, and corners with 3 Yb and 2 Si. Through its 3 O and 5 S, Yb2 shares faces with 6 Yb, an edge with 1 Yb, and corners with 9 Yb and 3 Si. Through its 4 O, Si shares edges with 2 Yb, and corners with 5 Yb and 1 Si (Si–O–Si 126°).", "Started from a learned potential's guess instead, DFT ends with 20 of the 64 atoms over 0.15 Å from the places that are given, by up to 0.58 Å for S, in a cell that is strained by up to 8%, and with other spins. That is 1942 meV higher for all 64 atoms together, or 30 meV per atom.", "The formation energy is relative to fcc Yb, diamond Si, O₂ molecules and orthorhombic S₈.", "The relaxed crystal is itself among the listed phases, one from the Materials Project, and the Materials Project or the COD lists a sample in its space group.", "The magnetic order is undecided, since the lowest states are too close to rank with confidence.", "Any gap is under 0.05 eV, as the valence and conduction bands touch or nearly do.", "Spin–orbit coupling's change in the states at the Fermi level is so large that it may come from a sharp peak in the density of states, and is then unreliable.", "With an open 4f shell on Yb, the crystal may really have a gap: in our tests r²SCAN left none in NaYbS₂, to which HSE06 gave 2.2 eV."]}, "run_times": {"relaxation_and_ground_state": ["The learned potential PET-MAD, first guess at the structure, which DFT may not use (64 atoms): 31 s on 4 vCPUs (AMD EPYC).", "Our DFT code, r²SCAN single point, 63 runs (64 atoms): from 58 s (2×2×2 k-mesh, spin-polarised) to 23 min (45 k-points, spin-polarised, light settings) on 4 vCPUs, summing to 7.5 h.", "Our DFT code, r²SCAN single point, 80 runs (spin-polarised): from 20 s (64 atoms, 45 k-points, light settings) to 12 min (64 atoms, 128 k-points) on 16 vCPUs, summing to 4.0 h.", "Our DFT code, r²SCAN single point, 13 runs (spin-polarised): from 7 s (64 atoms, 128 k-points) to 17 s (64 atoms, 45 k-points, light settings) on one H100 GPU, summing to 2.2 min.", "Our DFT code, r²SCAN relaxation, 8 runs (spin-polarised): from 63 s (64 atoms, 75 k-points, 2 steps) to 16 min (64 atoms, 128 k-points, 5 steps) on 16 vCPUs, summing to 48 min.", "Our DFT code, r²SCAN relaxation (64 atoms, 16 k-points, spin-polarised, 5 steps): 94 s on 4 vCPUs (AMD EPYC 9R45).", "Our DFT code, r²SCAN single point, with its SCF unconverged, 4 runs (64 atoms, 45 k-points, spin-polarised, light settings): 57 to 74 min each on 4 vCPUs, summing to 4.5 h.", "Our DFT code, r²SCAN single point, with its SCF unconverged, 2 runs (64 atoms, 45 k-points, spin-polarised, light settings): 9.7 min to 2.4 h each on 16 vCPUs (AMD EPYC).", "Our DFT code, r²SCAN single point, 6 runs (64 atoms, 45 k-points, spin-polarised, light settings): 16 to 37 min each on 32 vCPUs, summing to 2.6 h.", "Our DFT code, r²SCAN single point, 4 runs (64 atoms, 45 k-points, spin-polarised, light settings): 5.0 to 11 min each on one H100 GPU, summing to 32 min.", "Our DFT code, r²SCAN relaxation, with its SCF unconverged (64 atoms, 75 k-points, spin-polarised): 37 s on one H100 GPU.", "Our DFT code, r²SCAN relaxation (64 atoms, 75 k-points, spin-polarised, 8 steps): 60 min on 32 vCPUs (AMD EPYC).", "Our DFT code, r²SCAN single point with band energies (64 atoms, 128 k-points, bands at 36 k-points, spin-polarised): 3.3 min on 16 vCPUs (AMD EPYC).", "Our DFT code, r²SCAN single point with band energies (64 atoms, 128 k-points, bands at 3 k-points, spin-polarised): 7 s on one H100 GPU.", "Our DFT code, r²SCAN single point with density of states (64 atoms, 3×3×3 k-mesh, 6×6×6 k-mesh for the density of states, spin-polarised): 2.7 min on 16 vCPUs (AMD EPYC).", "Our DFT code, r²SCAN+SOC single point with density of states (64 atoms, 3×3×3 k-mesh, 6×6×6 k-mesh for the density of states): 65 min on 16 vCPUs (AMD EPYC).", "Together these used 301 vCPU-hours and 35 min of an H100."]}}